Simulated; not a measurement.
{"material": "amorphous Mg₁O₀.₆₁N₀.₂₆ on InGaAs₂", "family": "amorphous insulators on silicon, germanium and other cubic channels", "design": {"channel": "InGaAs2", "host": "Mg", "guest": null, "share": 0.4, "nitrogen": 0.3}, "what": "one periodic stack of amorphous Mg₁O₀.₆₁N₀.₂₆ and InGaAs₂(001), with two interfaces", "formula": "Ga24In24Mg103As40N30O70", "method": "A stack is periodic, with two abrupt interfaces on InGaAs₂(001), and has no native oxide, interlayer, hydrogen or fixed charge. Both of the channel's faces end in Ga and In. The insulator has just enough extra anions to take the electrons of the faces' cut bonds. The channel is an unstrained, ordered cell of eight atoms, and not a random alloy. The insulator was melted and quenched between the faces by the learned potential PET-MAD, with every mass set to 25 u, under restraints that keep the channel whole, its back bonds free of anions, the anions apart and the film unpolarised. Then r²SCAN relaxed it for up to about eight steps at one k-point, with the channel's inner planes held, and lined up the two sides by the potentials at their atoms. The insulator's edges are medians over 6 cells of the glass alone, which PET-MAD quenched and r²SCAN relaxed. They are from PBE0 with 1/ε∞ of exact exchange, in one snapshot of PET-MAD's zero-point and 300 K vibrations. The channel's edges are HSE06's at r²SCAN's lattice, with the valence edge raised as spin–orbit coupling raises r²SCAN's. The code is our DFT code, but for the channel's lattice and spin–orbit shift and the glass's ε∞, which are VASP's.", "check_against_measurements": {"summary": "This method failed its check, against internal photoemission from one group on 12 channels and photoemission from seven groups on silicon. Between channels, a change in the insulator's conduction edge over the channel's valence edge was 0.68 eV off (root mean square), where 0.5 was allowed and predicting no change gives 0.70. A change of insulator was 0.69 eV off for electrons, against 0.64, and 0.87 for holes, against 0.92. Without silica, both were about twice as far off as predicting no change. Against internal photoemission, the conduction edges of insulators other than silica lay 0.5 eV too low on silicon, on average, and 0.5 eV too high on germanium. Barriers for holes were 0.7 eV too high on average, and Al₂O₃'s and HfO₂'s on silicon 0.9 to 2.3 eV too high. Nine of the alloy channels weren't compared, SiGe among them. The channel's gap, which the barrier for electrons subtracts, is unchecked, as are the density, the permittivity and the bonds.", "properties": {}}, "caveats": ["The potential feels no long-range field, and it sets where the ions near the interface end up, and so the interface's dipole. Melting eight pairs again in r²SCAN moved their mean barriers by up to 0.7 eV, and the standard errors leave that out.", "A stack has a gap if r²SCAN gives it over 0.3 eV at its one k-point. The others are averaged in, and the mean is unsound if they are the majority.", "By our own rule, a cell is partly crystallised if its cations' strongest Bragg peak is over half a perfect crystal's. Glassy ones have 0.15 to 0.4 of it, and some lie between.", "The hybrid's gaps of these glasses can miss those of real films by about 2 eV either way. Silica's is 9.9 eV against a measured 8.9 (Afanas'ev and Stesmans, 2000)."], "this_stack": {"electron_barrier_ev": 1.693, "hole_barrier_ev": 1.041, "r2scan_gap_at_one_k_point_ev": 0.876}, "mean_of_all_stacks": {"electron_barrier_ev": 1.502, "hole_barrier_ev": 1.232, "percent_with_a_gap": 80.0}, "partly_crystallised": false, "strongest_bragg_peak_of_the_cations": 0.146, "mean_atom_of_the_channel_faces": {"bonds_to_insulator_anions": 1.812, "bonds_to_insulator_cations": 0.5, "bonds_along_the_face": 0.0, "share_with_under_four_bonds": 0.125}, "largest_force_left_ev_angstrom": 0.501, "quench_ps": 13.8, "structure_from_learned_potential": {"lattice_angstrom": [[11.782, 0.0, 0.0], [0.0, 11.782, 0.0], [0.0, 0.0, 35.494]], "sites_fractional": [["Ga", 0.9866, 0.9926, 0.4186], ["In", 0.2492, 0.2763, 0.413], ["Ga", 0.9973, 0.4926, 0.4071], ["In", 0.2907, 0.7826, 0.4167], ["Ga", 0.5013, 0.9934, 0.4092], ["In", 0.7968, 0.2901, 0.4205], ["Ga", 0.5655, 0.5496, 0.4293], ["In", 0.7719, 0.7673, 0.417], ["As", 0.1193, 0.3786, 0.3663], ["As", 0.3889, 0.1403, 0.3755], ["As", 0.1199, 0.8757, 0.378], ["As", 0.409, 0.6306, 0.3802], ["As", 0.6247, 0.3857, 0.3835], ["As", 0.8896, 0.1341, 0.3756], ["As", 0.6235, 0.8725, 0.3718], ["As", 0.8868, 0.633, 0.3718], ["Ga", 0.9996, 0.2473, 0.3299], ["In", 0.2508, 0.004, 0.3339], ["Ga", 0.007, 0.7538, 0.3324], ["In", 0.2655, 0.5149, 0.333], ["Ga", 0.5077, 0.26, 0.3336], ["In", 0.7552, 0.0074, 0.3326], ["Ga", 0.504, 0.7512, 0.3319], ["In", 0.7492, 0.5015, 0.3334], ["As", 0.1151, 0.125, 0.2904], ["As", 0.385, 0.375, 0.2904], ["As", 0.1151, 0.625, 0.2904], ["As", 0.385, 0.875, 0.2904], ["As", 0.6151, 0.125, 0.2904], ["As", 0.885, 0.375, 0.2904], ["As", 0.6151, 0.625, 0.2904], ["As", 0.885, 0.875, 0.2904], ["Ga", 0.0, 0.0, 0.2489], ["In", 0.25, 0.25, 0.2489], ["Ga", 0.0, 0.5, 0.2489], ["In", 0.25, 0.75, 0.2489], ["Ga", 0.5, 0.0, 0.2489], ["In", 0.75, 0.25, 0.2489], ["Ga", 0.5, 0.5, 0.2489], ["In", 0.75, 0.75, 0.2489], ["As", 0.1151, 0.375, 0.2075], ["As", 0.385, 0.125, 0.2075], ["As", 0.1151, 0.875, 0.2075], ["As", 0.385, 0.625, 0.2075], ["As", 0.6151, 0.375, 0.2075], ["As", 0.885, 0.125, 0.2075], ["As", 0.6151, 0.875, 0.2075], ["As", 0.885, 0.625, 0.2075], ["Ga", 0.0, 0.25, 0.166], ["In", 0.25, 0.0, 0.166], ["Ga", 0.0, 0.75, 0.166], ["In", 0.25, 0.5, 0.166], ["Ga", 0.5, 0.25, 0.166], ["In", 0.75, 0.0, 0.166], ["Ga", 0.5, 0.75, 0.166], ["In", 0.75, 0.5, 0.166], ["As", 0.1151, 0.125, 0.1245], ["As", 0.385, 0.375, 0.1245], ["As", 0.1151, 0.625, 0.1245], ["As", 0.385, 0.875, 0.1245], ["As", 0.6151, 0.125, 0.1245], ["As", 0.885, 0.375, 0.1245], ["As", 0.6151, 0.625, 0.1245], ["As", 0.885, 0.875, 0.1245], ["Ga", 0.9944, 0.0013, 0.0813], ["In", 0.2485, 0.2545, 0.0828], ["Ga", 0.0009, 0.4965, 0.0844], ["In", 0.2443, 0.7598, 0.0827], ["Ga", 0.4969, 0.9978, 0.0808], ["In", 0.7498, 0.2524, 0.0807], ["Ga", 0.5001, 0.4967, 0.0813], ["In", 0.7418, 0.7584, 0.0835], ["As", 0.1232, 0.3907, 0.0404], ["As", 0.37, 0.1179, 0.0423], ["As", 0.1098, 0.878, 0.0389], ["As", 0.3751, 0.6263, 0.0428], ["As", 0.6136, 0.3737, 0.0369], ["As", 0.8802, 0.1252, 0.0382], ["As", 0.6169, 0.8758, 0.0365], ["As", 0.8614, 0.6059, 0.0485], ["Ga", 0.0182, 0.2523, 0.0001], ["In", 0.1829, 0.0703, 0.9995], ["Ga", 0.9773, 0.73, 0.0131], ["In", 0.2255, 0.5448, 0.9937], ["Ga", 0.4962, 0.2283, 0.9996], ["In", 0.7214, 0.0313, 0.9907], ["Ga", 0.4992, 0.7309, 0.0001], ["In", 0.7267, 0.5237, 0.9932], ["Mg", 0.4492, 0.371, 0.7275], ["Mg", 0.9618, 0.6878, 0.7038], ["N", 0.1716, 0.84, 0.7386], ["O", 0.7844, 0.4154, 0.7293], ["Mg", 0.0556, 0.7779, 0.9445], ["O", 0.7489, 0.1974, 0.4726], ["O", 0.7582, 0.4444, 0.5139], ["Mg", 0.458, 0.9531, 0.4856], ["Mg", 0.7161, 0.042, 0.5553], ["Mg", 0.7572, 0.471, 0.569], ["O", 0.3397, 0.5218, 0.5316], ["Mg", 0.8368, 0.7307, 0.9305], ["O", 0.8676, 0.6891, 0.499], ["O", 0.0343, 0.4759, 0.8963], ["N", 0.1125, 0.7056, 0.8196], ["Mg", 0.8884, 0.1773, 0.9316], ["O", 0.6961, 0.5027, 0.6619], ["N", 0.3062, 0.9383, 0.6509], ["O", 0.2785, 0.0662, 0.9447], ["Mg", 0.5716, 0.437, 0.6336], ["Mg", 0.9035, 0.9697, 0.9007], ["Mg", 0.9234, 0.0191, 0.633], ["Mg", 0.5439, 0.9476, 0.7853], ["O", 0.0964, 0.5712, 0.4379], ["O", 0.7287, 0.4802, 0.871], ["O", 0.571, 0.6109, 0.974], ["Mg", 0.0121, 0.4572, 0.6285], ["N", 0.5257, 0.9711, 0.8947], ["O", 0.0706, 0.8114, 0.5126], ["Mg", 0.3354, 0.7816, 0.6127], ["Mg", 0.4159, 0.2375, 0.6331], ["N", 0.0568, 0.0248, 0.5893], ["O", 0.0739, 0.5479, 0.5183], ["Mg", 0.9172, 0.8594, 0.4936], ["Mg", 0.9265, 0.3352, 0.8291], ["O", 0.4349, 0.8024, 0.5117], ["O", 0.4155, 0.7722, 0.7118], ["N", 0.7804, 0.0434, 0.9347], ["Mg", 0.0247, 0.3985, 0.5509], ["O", 0.6436, 0.8614, 0.7481], ["O", 0.9384, 0.4995, 0.8129], ["O", 0.3758, 0.8794, 0.8109], ["O", 0.009, 0.0106, 0.7724], ["O", 0.4865, 0.853, 0.599], ["Mg", 0.6969, 0.5585, 0.7177], ["O", 0.5685, 0.0966, 0.8073], ["Mg", 0.298, 0.0589, 0.7007], ["O", 0.7585, 0.3052, 0.8074], ["Mg", 0.5766, 0.7112, 0.6041], ["Mg", 0.4235, 0.1756, 0.779], ["N", 0.5548, 0.1043, 0.9731], ["O", 0.2613, 0.7245, 0.4727], ["O", 0.5478, 0.5038, 0.7396], ["O", 0.9558, 0.8075, 0.9], ["Mg", 0.7014, 0.7587, 0.7886], ["O", 0.5827, 0.0338, 0.4527], ["Mg", 0.3198, 0.7284, 0.9236], ["Mg", 0.3412, 0.8635, 0.7553], ["Mg", 0.2168, 0.3418, 0.6164], ["Mg", 0.0787, 0.863, 0.5682], ["Mg", 0.5866, 0.4318, 0.5143], ["Mg", 0.5855, 0.2745, 0.5696], ["Mg", 0.4068, 0.5399, 0.869], ["O", 0.9135, 0.804, 0.9739], ["Mg", 0.3359, 0.5463, 0.6484], ["Mg", 0.6627, 0.5845, 0.9096], ["N", 0.9717, 0.3165, 0.9555], ["Mg", 0.2177, 0.1145, 0.4789], ["Mg", 0.1697, 0.9978, 0.9051], ["Mg", 0.6608, 0.3904, 0.7649], ["Mg", 0.2359, 0.2742, 0.847], ["Mg", 0.5228, 0.5763, 0.7914], ["Mg", 0.4365, 0.1171, 0.5466], ["Mg", 0.5847, 0.1709, 0.4846], ["Mg", 0.1444, 0.283, 0.7735], ["Mg", 0.7285, 0.8986, 0.6511], ["O", 0.3804, 0.4005, 0.6204], ["N", 0.1407, 0.9601, 0.8468], ["O", 0.6885, 0.5945, 0.7882], ["Mg", 0.7765, 0.5096, 0.8222], ["Mg", 0.7023, 0.6977, 0.5036], ["Mg", 0.9459, 0.1613, 0.7676], ["Mg", 0.7984, 0.8111, 0.5844], ["O", 0.4874, 0.4536, 0.8266], ["Mg", 0.202, 0.4595, 0.9044], ["O", 0.0247, 0.0947, 0.9059], ["N", 0.9787, 0.6023, 0.6548], ["N", 0.3507, 0.625, 0.7806], ["Mg", 0.7595, 0.0262, 0.4672], ["O", 0.8633, 0.7997, 0.7791], ["Mg", 0.2022, 0.5766, 0.5557], ["Mg", 0.9664, 0.6612, 0.7874], ["O", 0.7436, 0.2089, 0.5655], ["Mg", 0.862, 0.2563, 0.6024], ["N", 0.5941, 0.4496, 0.5757], ["O", 0.9568, 0.7573, 0.5832], ["Mg", 0.286, 0.0109, 0.8271], ["O", 0.1872, 0.8287, 0.9178], ["Mg", 0.9584, 0.0836, 0.5439], ["Mg", 0.7449, 0.3445, 0.679], ["O", 0.3536, 0.1583, 0.8346], ["Mg", 0.5205, 0.1419, 0.7053], ["O", 0.4411, 0.8164, 0.9586], ["Mg", 0.264, 0.8063, 0.6876], ["Mg", 0.0894, 0.8065, 0.8669], ["Mg", 0.0202, 0.0841, 0.8451], ["N", 0.1233, 0.3706, 0.665], ["Mg", 0.1198, 0.5393, 0.6878], ["N", 0.8851, 0.9303, 0.6852], ["Mg", 0.082, 0.6947, 0.6229], ["Mg", 0.8053, 0.6284, 0.6538], ["N", 0.8464, 0.1962, 0.6565], ["Mg", 0.5892, 0.385, 0.8671], ["N", 0.4956, 0.2737, 0.5185], ["Mg", 0.4123, 0.612, 0.7268], ["Mg", 0.4742, 0.8434, 0.8547], ["O", 0.523, 0.49, 0.9044], ["N", 0.0697, 0.2437, 0.824], ["O", 0.2626, 0.1836, 0.6047], ["N", 0.9308, 0.3952, 0.4467], ["O", 0.567, 0.257, 0.7465], ["N", 0.0455, 0.5831, 0.7399], ["Mg", 0.1008, 0.8834, 0.7924], ["O", 0.4852, 0.5073, 0.4738], ["O", 0.7994, 0.0923, 0.7545], ["Mg", 0.7921, 0.0734, 0.6995], ["O", 0.777, 0.9754, 0.6026], ["Mg", 0.6794, 0.1732, 0.7784], ["Mg", 0.1833, 0.0523, 0.6352], ["O", 0.2486, 0.4679, 0.8495], ["N", 0.6876, 0.633, 0.4504], ["O", 0.0696, 0.0864, 0.453], ["Mg", 0.5027, 0.114, 0.8561], ["Mg", 0.5764, 0.8356, 0.9271], ["N", 0.8169, 0.5524, 0.9436], ["Mg", 0.3067, 0.2311, 0.9401], ["O", 0.8378, 0.9893, 0.5195], ["Mg", 0.0844, 0.5399, 0.8427], ["O", 0.3831, 0.9248, 0.4364], ["O", 0.4103, 0.3242, 0.9686], ["O", 0.1359, 0.4582, 0.5873], ["N", 0.2968, 0.0287, 0.5208], ["Mg", 0.6249, 0.1076, 0.9207], ["Mg", 0.3951, 0.6432, 0.4954], ["O", 0.7964, 0.6843, 0.7073], ["O", 0.6114, 0.2211, 0.8799], ["Mg", 0.0484, 0.2774, 0.9001], ["O", 0.6936, 0.7551, 0.9038], ["O", 0.3469, 0.4819, 0.6984], ["Mg", 0.7957, 0.8372, 0.7262], ["N", 0.8349, 0.0228, 0.8475], ["N", 0.2957, 0.5577, 0.9398], ["O", 0.2142, 0.2928, 0.9019], ["Mg", 0.6618, 0.1398, 0.6347], ["Mg", 0.4512, 0.4831, 0.9524], ["Mg", 0.8564, 0.9648, 0.7931], ["Mg", 0.1811, 0.6677, 0.7618], ["O", 0.0112, 0.285, 0.7398], ["N", 0.3072, 0.3172, 0.7621], ["Mg", 0.1089, 0.448, 0.4734], ["O", 0.2205, 0.6677, 0.6573], ["O", 0.7193, 0.7472, 0.6285], ["Mg", 0.4291, 0.9941, 0.9486], ["Mg", 0.3647, 0.3759, 0.4981], ["O", 0.0688, 0.6334, 0.9788], ["Mg", 0.9794, 0.6732, 0.5378], ["Mg", 0.3306, 0.4568, 0.7982], ["N", 0.8658, 0.9087, 0.4417], ["Mg", 0.2639, 0.8488, 0.5129], ["O", 0.5139, 0.1393, 0.5987], ["Mg", 0.8532, 0.4308, 0.9023], ["Mg", 0.2948, 0.7235, 0.8245], ["O", 0.88, 0.2777, 0.8814], ["N", 0.4257, 0.0214, 0.7417], ["O", 0.1986, 0.7397, 0.5778], ["Mg", 0.1046, 0.684, 0.4759], ["N", 0.9849, 0.2463, 0.5268], ["Mg", 0.2558, 0.333, 0.7007], ["O", 0.8982, 0.4133, 0.5892], ["O", 0.3739, 0.2136, 0.6864], ["Mg", 0.467, 0.9845, 0.6309], ["Mg", 0.1949, 0.1014, 0.5628], ["Mg", 0.4312, 0.4986, 0.5774], ["Mg", 0.8144, 0.281, 0.5166], ["O", 0.6672, 0.7574, 0.5522], ["O", 0.4322, 0.6299, 0.6127], ["Mg", 0.8305, 0.5308, 0.4722], ["Mg", 0.0255, 0.2366, 0.6845], ["O", 0.5948, 0.2832, 0.6558], ["Mg", 0.9844, 0.4994, 0.9542], ["N", 0.2154, 0.3019, 0.4706], ["Mg", 0.0181, 0.2378, 0.4703], ["O", 0.6131, 0.8406, 0.8252], ["O", 0.1235, 0.0918, 0.6874], ["Mg", 0.0476, 0.9614, 0.7173], ["Mg", 0.6992, 0.9151, 0.8646], ["N", 0.6108, 0.0158, 0.6727], ["O", 0.3871, 0.7083, 0.8718], ["Mg", 0.5271, 0.9002, 0.7096], ["Mg", 0.5376, 0.862, 0.5487], ["Mg", 0.7604, 0.1851, 0.855], ["Mg", 0.9444, 0.441, 0.7439], ["O", 0.568, 0.0171, 0.5281]]}, "structure_after_r2scan": {"lattice_angstrom": [[11.782, 0.0, 0.0], [0.0, 11.782, 0.0], [0.0, 0.0, 35.494]], "sites_fractional": [["Ga", 0.9886, 0.9822, 0.418], ["In", 0.2415, 0.2767, 0.4145], ["Ga", 0.9925, 0.5069, 0.4049], ["In", 0.2887, 0.7761, 0.4177], ["Ga", 0.491, 0.9984, 0.4084], ["In", 0.8077, 0.2909, 0.4212], ["Ga", 0.5608, 0.5408, 0.4263], ["In", 0.7626, 0.7642, 0.4159], ["As", 0.1145, 0.3803, 0.3666], ["As", 0.3829, 0.1447, 0.3751], ["As", 0.1211, 0.8686, 0.3774], ["As", 0.408, 0.629, 0.3793], ["As", 0.6275, 0.3775, 0.3825], ["As", 0.8949, 0.1315, 0.3762], ["As", 0.6144, 0.8739, 0.372], ["As", 0.8814, 0.6397, 0.3691], ["Ga", 1.0, 0.2475, 0.3303], ["In", 0.2493, 0.0025, 0.3342], ["Ga", 0.0069, 0.7542, 0.3311], ["In", 0.2629, 0.5123, 0.3336], ["Ga", 0.509, 0.2609, 0.3337], ["In", 0.7543, 0.0075, 0.3341], ["Ga", 0.5022, 0.7506, 0.3314], ["In", 0.7473, 0.4987, 0.3335], ["As", 0.1151, 0.125, 0.2904], ["As", 0.385, 0.375, 0.2904], ["As", 0.1151, 0.625, 0.2904], ["As", 0.385, 0.875, 0.2904], ["As", 0.6151, 0.125, 0.2904], ["As", 0.885, 0.375, 0.2904], ["As", 0.6151, 0.625, 0.2904], ["As", 0.885, 0.875, 0.2904], ["Ga", 0.0, 0.0, 0.2489], ["In", 0.25, 0.25, 0.2489], ["Ga", 0.0, 0.5, 0.2489], ["In", 0.25, 0.75, 0.2489], ["Ga", 0.5, 0.0, 0.2489], ["In", 0.75, 0.25, 0.2489], ["Ga", 0.5, 0.5, 0.2489], ["In", 0.75, 0.75, 0.2489], ["As", 0.1151, 0.375, 0.2075], ["As", 0.385, 0.125, 0.2075], ["As", 0.1151, 0.875, 0.2075], ["As", 0.385, 0.625, 0.2075], ["As", 0.6151, 0.375, 0.2075], ["As", 0.885, 0.125, 0.2075], ["As", 0.6151, 0.875, 0.2075], ["As", 0.885, 0.625, 0.2075], ["Ga", 0.0, 0.25, 0.166], ["In", 0.25, 0.0, 0.166], ["Ga", 0.0, 0.75, 0.166], ["In", 0.25, 0.5, 0.166], ["Ga", 0.5, 0.25, 0.166], ["In", 0.75, 0.0, 0.166], ["Ga", 0.5, 0.75, 0.166], ["In", 0.75, 0.5, 0.166], ["As", 0.1151, 0.125, 0.1245], ["As", 0.385, 0.375, 0.1245], ["As", 0.1151, 0.625, 0.1245], ["As", 0.385, 0.875, 0.1245], ["As", 0.6151, 0.125, 0.1245], ["As", 0.885, 0.375, 0.1245], ["As", 0.6151, 0.625, 0.1245], ["As", 0.885, 0.875, 0.1245], ["Ga", 0.9937, 0.0051, 0.0822], ["In", 0.2453, 0.2549, 0.0831], ["Ga", 0.0004, 0.4965, 0.0845], ["In", 0.2488, 0.753, 0.0832], ["Ga", 0.5013, 0.9936, 0.0814], ["In", 0.7494, 0.252, 0.0804], ["Ga", 0.5009, 0.4945, 0.0805], ["In", 0.7424, 0.7569, 0.0829], ["As", 0.1184, 0.3872, 0.0395], ["As", 0.3771, 0.1216, 0.0435], ["As", 0.1007, 0.8654, 0.0404], ["As", 0.3718, 0.6187, 0.0413], ["As", 0.6117, 0.3691, 0.0349], ["As", 0.8761, 0.1187, 0.0371], ["As", 0.6144, 0.8718, 0.0354], ["As", 0.8555, 0.5977, 0.0481], ["Ga", 0.9803, 0.2728, 0.004], ["In", 0.2377, 0.9988, 0.0034], ["Ga", 0.9692, 0.7156, 0.0106], ["In", 0.2209, 0.5369, 0.9919], ["Ga", 0.4989, 0.2219, 0.9958], ["In", 0.7167, 0.0205, 0.9881], ["Ga", 0.4953, 0.7251, 0.9991], ["In", 0.7232, 0.5191, 0.9902], ["Mg", 0.4382, 0.3426, 0.7244], ["Mg", 0.9593, 0.6635, 0.7058], ["N", 0.163, 0.8221, 0.736], ["O", 0.7751, 0.3964, 0.7282], ["Mg", 0.0487, 0.7704, 0.9431], ["O", 0.748, 0.1928, 0.4699], ["O", 0.7543, 0.4281, 0.5111], ["Mg", 0.4734, 0.9374, 0.4847], ["Mg", 0.7201, 0.0302, 0.5541], ["Mg", 0.7547, 0.4615, 0.5656], ["O", 0.3416, 0.5108, 0.5299], ["Mg", 0.83, 0.7229, 0.9287], ["O", 0.8416, 0.6833, 0.4995], ["O", 0.0313, 0.4626, 0.8943], ["N", 0.1066, 0.688, 0.8187], ["Mg", 0.8897, 0.1691, 0.9309], ["O", 0.6922, 0.4898, 0.6611], ["N", 0.3078, 0.9337, 0.6503], ["O", 0.2744, 0.0503, 0.947], ["Mg", 0.5673, 0.4295, 0.6319], ["Mg", 0.8981, 0.9614, 0.8982], ["Mg", 0.9246, 0.0017, 0.6313], ["Mg", 0.5376, 0.9272, 0.7822], ["O", 0.0988, 0.5771, 0.4357], ["O", 0.725, 0.465, 0.8682], ["O", 0.5681, 0.609, 0.9717], ["Mg", 0.0103, 0.4444, 0.6267], ["N", 0.5245, 0.9541, 0.8919], ["O", 0.0501, 0.7952, 0.5094], ["Mg", 0.3331, 0.7685, 0.6107], ["Mg", 0.4165, 0.2275, 0.6318], ["N", 0.0609, 0.0045, 0.5866], ["O", 0.0695, 0.54, 0.5162], ["Mg", 0.9034, 0.8464, 0.4912], ["Mg", 0.9214, 0.3168, 0.8273], ["O", 0.4736, 0.7775, 0.5064], ["O", 0.4049, 0.7539, 0.7091], ["N", 0.7811, 0.0369, 0.9336], ["Mg", 0.0267, 0.3893, 0.5496], ["O", 0.6357, 0.8403, 0.7444], ["O", 0.9298, 0.4792, 0.8108], ["O", 0.3699, 0.8616, 0.8086], ["O", 0.0013, 0.9971, 0.7716], ["O", 0.4846, 0.8392, 0.5979], ["Mg", 0.6886, 0.542, 0.7171], ["O", 0.5602, 0.0748, 0.8051], ["Mg", 0.2922, 0.045, 0.6984], ["O", 0.7533, 0.2887, 0.8052], ["Mg", 0.5784, 0.6972, 0.6041], ["Mg", 0.4155, 0.1551, 0.7775], ["N", 0.5498, 0.0952, 0.9696], ["O", 0.2724, 0.7212, 0.4745], ["O", 0.5303, 0.4819, 0.7348], ["O", 0.9504, 0.7988, 0.8987], ["Mg", 0.695, 0.7368, 0.7848], ["O", 0.5803, 0.0277, 0.4508], ["Mg", 0.3127, 0.7165, 0.9221], ["Mg", 0.3329, 0.8466, 0.7527], ["Mg", 0.2136, 0.3271, 0.6143], ["Mg", 0.0843, 0.8446, 0.5628], ["Mg", 0.5836, 0.4161, 0.5125], ["Mg", 0.586, 0.2611, 0.5678], ["Mg", 0.4036, 0.5256, 0.8664], ["O", 0.9065, 0.7948, 0.9727], ["Mg", 0.3222, 0.5397, 0.6449], ["Mg", 0.6614, 0.5718, 0.9057], ["N", 0.96, 0.3131, 0.9556], ["Mg", 0.2465, 0.0302, 0.4676], ["Mg", 0.1621, 0.9857, 0.9035], ["Mg", 0.6477, 0.3714, 0.7621], ["Mg", 0.2396, 0.2609, 0.8472], ["Mg", 0.5125, 0.5579, 0.7877], ["Mg", 0.4403, 0.1021, 0.5447], ["Mg", 0.5843, 0.1678, 0.4813], ["Mg", 0.1368, 0.2625, 0.7745], ["Mg", 0.7263, 0.8868, 0.6487], ["O", 0.375, 0.3897, 0.6199], ["N", 0.1358, 0.9438, 0.8449], ["O", 0.679, 0.5701, 0.7831], ["Mg", 0.7663, 0.4833, 0.8181], ["Mg", 0.672, 0.6991, 0.5018], ["Mg", 0.9309, 0.1416, 0.7625], ["Mg", 0.8033, 0.7904, 0.5847], ["O", 0.4845, 0.4362, 0.8241], ["Mg", 0.1989, 0.4437, 0.9035], ["O", 0.0218, 0.0843, 0.9042], ["N", 0.9774, 0.5826, 0.6566], ["N", 0.3429, 0.6069, 0.7794], ["Mg", 0.7611, 0.0235, 0.4651], ["O", 0.8574, 0.782, 0.7776], ["Mg", 0.2022, 0.5697, 0.5527], ["Mg", 0.9598, 0.6428, 0.7875], ["O", 0.7447, 0.1966, 0.5633], ["Mg", 0.8586, 0.2474, 0.6009], ["N", 0.5921, 0.4349, 0.5735], ["O", 0.9657, 0.7365, 0.5821], ["Mg", 0.2817, 0.9928, 0.8254], ["O", 0.1823, 0.8198, 0.9177], ["Mg", 0.9577, 0.0681, 0.5444], ["Mg", 0.7385, 0.3314, 0.6772], ["O", 0.3492, 0.1402, 0.8336], ["Mg", 0.5141, 0.1203, 0.7048], ["O", 0.4331, 0.8096, 0.9577], ["Mg", 0.2573, 0.7972, 0.6839], ["Mg", 0.0829, 0.7919, 0.8652], ["Mg", 0.0175, 0.0674, 0.8405], ["N", 0.1123, 0.3466, 0.6619], ["Mg", 0.1145, 0.5056, 0.6907], ["N", 0.8794, 0.9167, 0.6832], ["Mg", 0.0653, 0.6843, 0.625], ["Mg", 0.8035, 0.6122, 0.6547], ["N", 0.8385, 0.1832, 0.6546], ["Mg", 0.585, 0.37, 0.8656], ["N", 0.4917, 0.2599, 0.5168], ["Mg", 0.3944, 0.5938, 0.7245], ["Mg", 0.4708, 0.826, 0.8516], ["O", 0.5198, 0.4782, 0.9025], ["N", 0.0714, 0.2341, 0.8273], ["O", 0.2632, 0.1708, 0.601], ["N", 0.9203, 0.4161, 0.4435], ["O", 0.5586, 0.2363, 0.7453], ["N", 0.04, 0.5589, 0.7412], ["Mg", 0.0937, 0.8665, 0.7903], ["O", 0.4855, 0.4906, 0.4707], ["O", 0.7867, 0.0719, 0.7519], ["Mg", 0.7819, 0.0573, 0.6967], ["O", 0.7832, 0.956, 0.5998], ["Mg", 0.6716, 0.1549, 0.7778], ["Mg", 0.1822, 0.0407, 0.6321], ["O", 0.2476, 0.4495, 0.8486], ["N", 0.6753, 0.6313, 0.4478], ["O", 0.0904, 0.0623, 0.4512], ["Mg", 0.4994, 0.0971, 0.8542], ["Mg", 0.5665, 0.8133, 0.9244], ["N", 0.8129, 0.545, 0.9402], ["Mg", 0.2985, 0.2187, 0.9422], ["O", 0.8369, 0.9842, 0.5165], ["Mg", 0.0806, 0.5206, 0.8408], ["O", 0.3669, 0.9351, 0.438], ["O", 0.4058, 0.3162, 0.9674], ["O", 0.1373, 0.4519, 0.586], ["N", 0.3101, 0.0021, 0.5198], ["Mg", 0.6255, 0.0942, 0.9181], ["Mg", 0.4019, 0.6241, 0.4926], ["O", 0.7939, 0.6649, 0.7081], ["O", 0.6078, 0.2058, 0.877], ["Mg", 0.0476, 0.2577, 0.8919], ["O", 0.689, 0.7434, 0.9004], ["O", 0.3003, 0.4818, 0.6961], ["Mg", 0.7908, 0.821, 0.7236], ["N", 0.8296, 0.0089, 0.8451], ["N", 0.2905, 0.5467, 0.9382], ["O", 0.2115, 0.2766, 0.9023], ["Mg", 0.6565, 0.1316, 0.634], ["Mg", 0.447, 0.4751, 0.9506], ["Mg", 0.8482, 0.9466, 0.7916], ["Mg", 0.1738, 0.6496, 0.7608], ["O", 0.0052, 0.267, 0.7394], ["N", 0.2983, 0.2982, 0.7603], ["Mg", 0.0866, 0.4447, 0.4693], ["O", 0.2215, 0.6792, 0.6447], ["O", 0.7214, 0.7326, 0.6291], ["Mg", 0.4323, 0.9838, 0.9433], ["Mg", 0.3589, 0.3647, 0.4973], ["O", 0.0639, 0.6258, 0.9768], ["Mg", 0.9661, 0.661, 0.5336], ["Mg", 0.3237, 0.4382, 0.7961], ["N", 0.8616, 0.9038, 0.439], ["Mg", 0.2971, 0.8231, 0.5207], ["O", 0.5143, 0.1262, 0.597], ["Mg", 0.8514, 0.4191, 0.8998], ["Mg", 0.2887, 0.7071, 0.823], ["O", 0.8756, 0.2647, 0.8801], ["N", 0.4175, 0.0031, 0.7393], ["O", 0.2266, 0.7417, 0.5639], ["Mg", 0.1149, 0.6789, 0.4767], ["N", 0.9882, 0.2317, 0.5279], ["Mg", 0.241, 0.3126, 0.6996], ["O", 0.896, 0.404, 0.5866], ["O", 0.3718, 0.2068, 0.686], ["Mg", 0.4652, 0.9736, 0.6289], ["Mg", 0.1999, 0.0829, 0.5591], ["Mg", 0.4294, 0.4852, 0.5763], ["Mg", 0.8201, 0.2684, 0.5143], ["O", 0.6696, 0.7403, 0.5543], ["O", 0.4375, 0.6127, 0.6129], ["Mg", 0.8126, 0.532, 0.4713], ["Mg", 0.0137, 0.2183, 0.682], ["O", 0.5886, 0.274, 0.6531], ["Mg", 0.9813, 0.4939, 0.9508], ["N", 0.2082, 0.312, 0.4705], ["Mg", 0.0701, 0.2052, 0.4796], ["O", 0.6096, 0.8202, 0.8221], ["O", 0.1147, 0.0753, 0.6846], ["Mg", 0.0404, 0.945, 0.7149], ["Mg", 0.6941, 0.896, 0.8618], ["N", 0.6068, 0.0026, 0.6703], ["O", 0.383, 0.6943, 0.8707], ["Mg", 0.5179, 0.8813, 0.7064], ["Mg", 0.5477, 0.8507, 0.5495], ["Mg", 0.758, 0.1701, 0.8539], ["Mg", 0.9337, 0.4221, 0.7456], ["O", 0.5746, 0.002, 0.527]]}, "definitions": "The barrier for holes is the channel's valence edge less the insulator's, and that for electrons is the insulator's conduction edge less the channel's. By our own rule, the glass's valence edge passes over one filled level for every 20 anions, which in oxides usually puts it 0.2 to 0.7 eV under the highest, and with nitrogen can put it further. Its conduction edge passes over up to as many empty levels that are spread over fewer than ten atoms.", "run_times": ["r²SCAN and HSE06 on the channel's crystal in our DFT code (8 atoms): 279 s on 16 vCPUs (AMD EPYC).", "melt, quench and vibrations of the glass with PET-MAD, 6 runs (140 atoms): 3,152 to 3,461 s each on 4 vCPUs (AMD EPYC).", "r²SCAN relaxation of the glass in our DFT code, 6 runs (140 atoms): 93 to 361 s each on 16 vCPUs (AMD EPYC).", "levels of the glass in our DFT code, once with HSE06 and twice with dielectric-dependent PBE0, 6 runs (140 atoms): 344 to 725 s each on 16 vCPUs (AMD EPYC, Intel Xeon).", "melt and quench of the insulator on the channel with PET-MAD, 10 runs (291 atoms): 701 to 1,598 s each on 16 vCPUs (AMD EPYC, Intel Xeon).", "r²SCAN relaxation of the stack in our DFT code, 10 runs (291 atoms): 402 to 1,300 s each on 16 vCPUs (Intel Xeon)."]}